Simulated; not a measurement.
{"formula": "Sr3Ca3SnS8", "space_group": "R-3m", "property": "orbital make-up of the electronic states", "method": {"name": "r²SCAN+rVV10, with Löwdin's projections of the states", "program": "our DFT code", "known_error": "In our tests on 61 crystals, our DFT code and VASP agreed within 0.05 eV on a centre and 1 point on a share nine times in ten, but another choice of orbitals often changes a share by 10 to 60% of itself, and typically moves a centre by 0.1 eV, or by 0.3 for an early metal's d and 0.7 for a metal's p."}, "notes": ["Our DFT code projects the states on free atoms' orbitals, made orthogonal by Löwdin's method, and our own script averages over energy, so counts and shares are approximate.", "A shell's centre is the mean energy of the middle 80% of its filled states, over all its element's atoms, and its marks are the means around their 10% and 90% points. Its count includes its share of the bonds, so a formally empty shell has one too.", "Energies are from the valence-band top, and states are counted down to −17 eV. A shell may have gaps between its marks, so its centre is a mean and needn't be a level. Weight in a distant band can pull a mark far out, and the centre too.", "The shares of the highest filled and the lowest empty state are means over any states that are degenerate with them. Those within 0.3 eV can differ, since a flatter band nearby can outweigh that state.", "The rest of the states lies in shells that aren't named, such as most elements' outer s, or in no orbital, as between the atoms. Most metals' empty p shells aren't projected on, so their neighbours' counts and shares take in part of that weight.", "The empty d shells of Sr and Ca are projected on for the shares, and not for the counts.", "The d shells of Sr and Ca are wide enough to take in part of the neighbours' states, so their weight in the filled states can be too high.", "These states are calculated without spin–orbit coupling, which would split Sn 5p.", "The remaining notes are on the crystal's structure and ground state.", "The gap in r²SCAN+rVV10 is typically 20 to 30% too narrow, by our tests."], "structure": {"cell": {"a": 8.135, "c": 20.4}, "sites": [["Sr", "9d", 0.5, 0, 0.5], ["Ca", "9e", 0.5, 0, 0], ["Sn", "3a", 0, 0, 0], ["S", "6c", 0, 0, 0.2545], ["S", "18h", 0.1533, 0.8467, 0.0721]], "relaxed_in": "r²SCAN+rVV10", "starting_structure": "a calculated one from the Alexandria database"}, "values": {"filled_shells": {"Sn 5s": {"electrons_per_atom": 1.2, "centre_eV": -7.05, "lower_mark_eV": -12.1, "upper_mark_eV": -5.7}, "Sn 5p": {"electrons_per_atom": 2.0, "centre_eV": null, "lower_mark_eV": null, "upper_mark_eV": -2.3}, "S 3p": {"electrons_per_atom": 5.3, "centre_eV": -1.26, "lower_mark_eV": -2.7, "upper_mark_eV": -0.4}}, "shares_within_0.3_eV_of_the_valence_band_top_percent": {"S 3p": 94, "Sr 4d": 2, "Ca 3d": 2, "the rest": 2}, "shares_within_0.3_eV_of_the_conduction_band_bottom_percent": {"Sn 5s": 36, "S 3p": 26, "Sr 4d": 17, "Ca 3d": 12, "the rest": 8}, "shares_of_the_highest_filled_state_percent": {"S 3p": 98, "the rest": 2}, "shares_of_the_lowest_empty_state_percent": {"Sn 5s": 36, "S 3p": 22, "Sr 4d": 19, "Ca 3d": 13, "the rest": 10}}, "ground_state": {"method": "r²SCAN+rVV10", "program": "our DFT code", "energy_above_hull_meV_per_atom": 38, "magnetic_order": "none"}, "notes_on_the_results": {"notes": ["Part of Sn 5p lies far down, among the s bands, which pull its lower mark down to −11.3 eV, and can pull its centre too, which comes out at −5.15 eV, so neither is given as a value."]}, "run_times": {"this_property": ["Our DFT code, r²SCAN+rVV10 single point with density of states, 2 runs (15 atoms, 4×4×4 k-mesh, 9×9×9 k-mesh for the density of states): 17 to 24 s each on 16 vCPUs (AMD EPYC).", "Of these, the runs added for the analysis of the shells (methods run: r²SCAN+rVV10) used 6.4 vCPU-minutes.", "Of these, the runs added for the analysis of the band edges (methods run: r²SCAN+rVV10) used 4.5 vCPU-minutes.", "A calculation may also rest on runs that weren't added for it."]}}